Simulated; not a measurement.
{"formula": "Sn2Ge4Te7", "space_group": "R-3m", "property": "electric field gradients and quadrupole couplings", "method": {"name": "r²SCAN+rVV10", "program": "dft", "known_error": "In our tests on 74 crystals, 83 quadrupole couplings of various elements lay typically 10% from the measured ones, and within 25% four times in five, though small ones can be far off."}, "notes": ["The gradients are for atoms at rest. Vzz is the tensor's principal value of largest size. A coupling is the size of eQVzz/h, for the isotope's tabulated quadrupole moment Q (Stone, IAEA, INDC(NDS)-0833, 2021). A site's number counts its element's sites in the structure's order.", "Spin–orbit coupling is left out, which can move the gradients at and beside Sn and Te. In our tests it moved some heavy elements' by next to nothing, and Bi's in Bi₂Se₃ by over half."], "caution": "Some of these results are doubtful; see the notes after them.", "values": {"sites": {"Sn": {"Vzz_1e21_V_per_m2": null}, "Ge1": {"Vzz_1e21_V_per_m2": -0.72, "asymmetry": 0.0, "Vzz_axis": "along c", "isotope": "73Ge", "quadrupole_coupling_size_MHz": 3.39, "highest_NQR_line_MHz": 0.565}, "Ge2": {"Vzz_1e21_V_per_m2": -1.11, "asymmetry": 0.0, "Vzz_axis": "along c", "isotope": "73Ge", "quadrupole_coupling_size_MHz": 5.26, "highest_NQR_line_MHz": 0.877}, "Te1": {"Vzz_1e21_V_per_m2": 13.6, "asymmetry": 0.0}, "Te2": {"Vzz_1e21_V_per_m2": -5.27, "asymmetry": 0.0}, "Te3": {"Vzz_1e21_V_per_m2": -3.3, "asymmetry": 0.0}, "Te4": {"Vzz_1e21_V_per_m2": 9.26, "asymmetry": 0.0}}}, "structure": {"cell": {"a": 4.166, "c": 74.665}, "sites": [["Sn", "6c", 0, 0, 0.3068], ["Ge", "6c", 0, 0, 0.0781], ["Ge", "6c", 0, 0, 0.4608], ["Te", "3a", 0, 0, 0], ["Te", "6c", 0, 0, 0.1466], ["Te", "6c", 0, 0, 0.2354], ["Te", "6c", 0, 0, 0.3836]], "relaxed_in": "r²SCAN+rVV10", "starting_structure": "a calculated one, made by putting other elements into a structure from the Materials Project or the Crystallography Open Database and relaxing it with the learned potential PET-OMat"}, "ground_state": {"method": "r²SCAN+rVV10", "program": "dft", "energy_above_hull_meV_per_atom": 27, "magnetic_order": "none"}, "notes_on_the_results": {"notes": ["In 10²¹ V/m², Vzz comes out as +0.04 (asymmetry 0.00) at Sn. That isn't given as a value, since it changes much with the k-points.", "At Ge1, a coarser mesh of k-points changes the gradient by 11%.", "By Löwdin's projections, Ge1's p orbital along the axis of Vzz holds 0.78 electrons, and the two across it 0.74 each on average; Ge2's p orbital along the axis of Vzz holds 0.80 electrons, and the two across it 0.74 each on average. These counts move charge from anions to cations, so they compare only between sites with like neighbours, and to about 0.03 electron. In our tests an imbalance of under 0.2 electron followed the gradient poorly.", "At Te1, Te2, Te3 and Te4, a coarser mesh of k-points may change the gradient by up to a quarter, or by 0.04 × 10²¹ V/m² where it is small."]}, "run_times": {"this_property": ["r²SCAN+rVV10 single point with electric field gradients, 2 runs (13 atoms): 13 s (512 k-points) and 18 s (361 k-points) on 16 vCPUs (AMD EPYC).", "r²SCAN+rVV10 single point (13 atoms, 361 k-points): 27 s on 16 vCPUs (Intel Xeon).", "Together these used 15 vCPU-minutes."]}}